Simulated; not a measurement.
{"formula": "MgCu4Sb", "space_group": "F-43m", "property": "electric field gradients and quadrupole couplings", "method": {"name": "r²SCAN", "program": "dft", "known_error": "In our tests on 74 crystals, 83 quadrupole couplings of various elements lay typically 10% from the measured ones, and within 25% four times in five, though small ones can be far off."}, "notes": ["The gradients are for atoms at rest. Vzz is the tensor's principal value of largest size. A coupling is the size of eQVzz/h, for the isotope's tabulated quadrupole moment Q (Stone, IAEA, INDC(NDS)-0833, 2021).", "Spin–orbit coupling is left out, which can move the gradients at and beside Sb. In our tests it moved some heavy elements' by next to nothing, and Bi's in Bi₂Se₃ by over half."], "structure": {"cell": {"a": 7.053}, "sites": [["Mg", "4a", 0, 0, 0], ["Cu", "16e", 0.6257, 0.6257, 0.6257], ["Sb", "4c", 0.25, 0.25, 0.25]], "relaxed_in": "r²SCAN", "starting_structure": "a calculated one from the Alexandria database"}, "values": {"sites": {"Mg": {"Vzz_1e21_V_per_m2": 0.0}, "Cu": {"Vzz_1e21_V_per_m2": -7.33, "asymmetry": 0.0, "Vzz_axis": "along ⟨111⟩", "isotope": "63Cu", "quadrupole_coupling_size_MHz": 39.0, "highest_NQR_line_MHz": 19.5}, "Sb": {"Vzz_1e21_V_per_m2": 0.0}}}, "ground_state": {"method": "r²SCAN", "program": "dft", "energy_above_hull_meV_per_atom": 122, "magnetic_order": "none"}, "notes_on_the_results": {"notes": ["Among the atoms of Cu, Vzz lies along 4 different directions.", "By Löwdin's projections, Cu's d orbitals hold 9.81 electrons, and dxy + dx²−y² − (dxz + dyz)/2 − dz² is +0.01, with z along the axis of Vzz. These counts move charge from anions to cations, so they compare only between sites with like neighbours, and to about 0.03 electron. A positive imbalance makes Vzz more positive, but uneven p orbitals, which aren't counted, often outweigh it."]}, "run_times": {"this_property": ["r²SCAN single point with electric field gradients, 2 runs (6 atoms): 32 s (13×13×13 k-mesh) and 35 s (17×17×17 k-mesh) on 4 vCPUs (Intel Xeon).", "r²SCAN single point (6 atoms, 1,024 k-points): 25 s on 4 vCPUs (Intel Xeon).", "Together these used 6.1 vCPU-minutes."]}}